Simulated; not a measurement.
{"formula": "LiSc(BH4)4", "space_group": "Ccc2", "property": "band gap", "method": {"name": "HSE06, without phonons or spin–orbit coupling, but for the values that name the coupling", "program": "dft"}, "notes": ["Coordinates of k are in the reciprocal axes of the conventional cell."], "structure": {"cell": {"a": 7.929, "b": 8.878, "c": 11.776}, "sites": [["Li", "4a", 0, 0, -0.0188], ["Sc", "4b", 0, 0.5, 0.21], ["B", "8d", -0.0126, 0.2806, 0.3071], ["B", "8d", 0.2537, 0.4778, 0.0856], ["H", "8d", 0.0224, 0.1654, 0.8592], ["H", "8d", -0.051, 0.265, 0.2065], ["H", "8d", 0.1163, 0.4205, 0.0628], ["H", "8d", 0.1294, 0.3377, 0.3083], ["H", "8d", 0.108, 0.3803, 0.8438], ["H", "8d", 0.1424, 0.1211, 0.0768], ["H", "8d", 0.2253, 0.0861, 0.5239], ["H", "8d", 0.2581, 0.5217, 0.1849]], "relaxed_in": "r²SCAN", "starting_structure": "a calculated one from the Materials Project"}, "values": {"band_gap_eV": 6.16, "gap_type": "indirect, but nearly direct", "valence_top_at": "zone-boundary point k = (0.5, 0.5, 0)", "conduction_bottom_at": "Γ", "least_direct_gap_eV": 6.18, "least_direct_gap_at": "zone-boundary point k = (0.5, 0.5, 0)", "band_gap_with_spin_orbit_eV": 6.16}, "ground_state": {"method": "r²SCAN", "program": "dft", "energy_above_hull_meV_per_atom": 6, "band_gap_eV": 5.13, "magnetic_order": "none"}, "notes_on_the_results": {"notes": ["Spin–orbit coupling doesn't change the gap in r²SCAN on this structure, and so is taken not to change HSE06's."], "on_the_method": {"known_error": "In our tests on 19 crystals other than halides to which it gave over 6 eV, HSE06 missed the measured gap, mostly an edge of absorption, by 0.65 eV on average, and was usually too narrow."}}, "run_times": {"this_property": ["HSE06 single point with band energies (44 atoms, 16 k-points, bands at 4 k-points): 12 s on 16 vCPUs (AMD EPYC).", "r²SCAN+SOC single point with band energies (44 atoms, 32 k-points, with a search for the band edges over many further k-points): 48 s on 16 vCPUs (AMD EPYC).", "Together these used 16 vCPU-minutes.", "Of these, the runs added for a study of the band edges with spin–orbit coupling (methods run: r²SCAN+SOC) used 13 vCPU-minutes.", "A calculation may also rest on runs that weren't added for it."]}}